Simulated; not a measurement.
{"material": "Al0.67Sc0.33N with P on 4.17% of the anion sites, stress-free", "series": ["Wurtzites with 2 P on anion sites, in a cell of 48 formula units, stress-free: the host changes", "Al0.67Sc0.33N with n P on anion sites, in a cell of 48 formula units, stress-free: the number n changes"], "method": "Plane-wave PAW DFT in our DFT code, with static nuclei, in a neutral periodic cell of 48 formula units, Al32Sc16P2N46. Structures were searched with the learned potential PET-MAD, which also proposed the steps, and relaxed on r²SCAN+rVV10's forces at the k-point (¼, ¼, ¼). Values in r²SCAN, PBEsol and LDA are each relaxed again in that functional, on its own lattice, and HSE06's are single points on the r²SCAN+rVV10 structures. Energies, gaps and charges are taken on four k-points that include Γ, after a search for lower electronic states, which also tries spin in the main method, and in the others if the gap is narrow. A gap is between the last filled and the first empty level there, a defect's included. The smooth cutoff is centred at 570 eV, or 510 eV in HSE06. The cell's size and c/a are free, and it keeps its hexagonal shape. The cations are in one fixed quasi-random arrangement. Coordinations are Hoppe's effective ones, with their weighted bond lengths. The dopants' and vacancies' sites aren't searched again in the reversed state, so it can differ in energy. Uniform reversal is a climbing elastic band on which the columns of atoms along c are held in step. The atoms are otherwise free. A barrier is its top over the starting state. That top wasn't tested for a second unstable direction, so a lower way may lie beside it. The polarisation is half the charge that a reversal moves along c, by Berry phases. Those phases, and the images' and the reversed state's energies, are at (¼, ¼, ¼). The steepest slope is the field along c at which the band's own path would run downhill throughout. Nothing is relaxed in a field, so it only estimates the intrinsic coercive field. Real films switch by nuclei and moving walls, at lower fields. The free path holds no atoms, and its barrier depends on the cell's size. It was searched with PET-MAD, on which its way between the saddles rests. The other methods have only the saddle that is highest in the main one.", "known_errors": ["The checks against measurements give mean differences, for r²SCAN+rVV10 unless another method is named. Our marks were set beforehand. A value's is in brackets, and changes between compositions or stresses have to be within 50% of their size, with 80% going the right way.", "The polarisation, against the remanent one of AlScN, AlBN, AlYN, AlGdN, GaScN and ZnMgO films: 7% off on 15 values (mark 10%); the changes are 37% off; 6 of 6 go the right way. This met our marks.", "The steepest slope of a uniform reversal's energy against its polarisation, in stress-free cells, against alloy films' coercive fields: 4.0 times as large on 9 values (mark 50%). This missed our marks. In clamped AlScN it's 6 times. Films switch by nuclei and moving walls.", "That slope's relative changes, against those of coercive fields: the changes are 39% off; 12 of 14 go the right way. This met our marks.", "Barriers have no measured values. Other dopants weren't checked, nor the effects of vacancies.", "VASP's r²SCAN+rVV10 differs by 1% on 6 barriers (of 228 meV per formula unit on average).", "In undoped crystals, on 24 barriers (of 409 meV per formula unit on average), the differences from the RPA are 3% for r²SCAN+rVV10, 4% for r²SCAN, 8% for PBEsol, 4% for LDA and 2% for HSE06.", "The free path is searched twice, the second time harder, and the lower sound one is kept. ", "Our DFT code warns that the Berry phases' mesh is coarse, but 2×2×4 k-points changed 7 polarisations by 0.2% at most.", "Another quasi-random arrangement of the dopants changed 12 uniform barriers by 4% on average, and 19 meV per formula unit at most."], "starting_state": {"r²SCAN+rVV10": {"a_A": 3.287, "c_A": 5.056, "c_over_a": 1.538, "mean_u": 0.3935, "least_and_most_buckling_of_a_column_A": [0.05, 0.67], "volume_per_cation_site_A3": 23.66, "by_element": {"Al": {"coordination": 3.9, "bond_A": 1.91, "bader_charge_e": 2.48}, "Sc": {"coordination": 3.9, "bond_A": 2.094, "bader_charge_e": 1.88}, "N": {"coordination": 3.8, "bond_A": 1.948, "bader_charge_e": -2.29}, "P": {"coordination": 4.6, "bond_A": 2.374, "bader_charge_e": -2.09}}}, "gap_eV": {"r²SCAN+rVV10": 2.64, "HSE06": 3.35}}, "uniform_reversal": {"by the layered hexagonal structure": {"motion": "Each buckled layer flattens, and buckles the other way.", "barrier_meV_per_formula_unit": {"r²SCAN+rVV10": 152.3, "r²SCAN": 161.8, "PBEsol": 116.9, "LDA": 110.7, "HSE06": 152.4}, "polarisation_uC_per_cm2": {"r²SCAN+rVV10": 109.2, "r²SCAN": 109.5, "PBEsol": 108.0, "LDA": 108.9}, "steepest_slope_as_a_field_there_and_back_MV_per_cm": {"r²SCAN+rVV10": [26.7, 27.8], "r²SCAN": [27.4, 29.1], "PBEsol": [20.7, 22.7], "LDA": [21.9, 22.2]}, "reversed_state's_energy_meV_per_formula_unit": {"r²SCAN+rVV10": 2.8, "r²SCAN": 2.8, "PBEsol": 2.9, "LDA": 3.0}, "r²SCAN+rVV10": {"anions'_mean_travel_against_the_cations_A": 1.078, "effective_charge_of_an_anion_over_that_travel_e": -2.99, "images": {"charge_switched_uC_per_cm2": [0.0, 6.0, 14.0, 28.1, 48.7, 84.4, 136.8, 160.1, 180.5, 194.1, 203.9, 212.2, 218.3], "energy_meV_per_formula_unit": [0.0, 7.5, 33.6, 85.7, 125.7, 148.6, 152.1, 143.2, 115.1, 76.3, 35.7, 10.3, 2.8], "largest_force_left_eV_per_A": 0.06}}, "top": {"r²SCAN+rVV10": {"a_A": 3.455, "c_A": 4.37, "c_over_a": 1.265, "mean_u": 0.5244, "least_and_most_buckling_of_a_column_A": [-0.13, -0.01], "volume_per_cation_site_A3": 22.59, "by_element": {"Al": {"coordination": 4.2, "bond_A": 1.958, "bader_charge_e": 2.5}, "Sc": {"coordination": 4.6, "bond_A": 2.129, "bader_charge_e": 1.86}, "N": {"coordination": 4.2, "bond_A": 1.999, "bader_charge_e": -2.3}, "P": {"coordination": 4.9, "bond_A": 2.378, "bader_charge_e": -2.01}}}, "gap_eV": {"r²SCAN+rVV10": 1.89, "HSE06": 2.66}}}}, "lowest_free_path_found": {"search": "PET-MAD relaxed 10 paths, towards 1 reversed state. The one that was kept, by its r²SCAN+rVV10 top, began as the route by the layered hexagonal structure, taken by single columns. It has 20 high summits in PET-MAD, of which r²SCAN+rVV10 refined 1.", "barrier_meV_per_formula_unit": {"r²SCAN+rVV10": 62.6, "r²SCAN": 58.6, "PBEsol": 62.7, "LDA": 66.3, "HSE06": 57.2}, "r²SCAN+rVV10": {"barrier_eV_per_cell": 3.0, "barrier_over_the_lowest_uniform_one": 0.41, "columns_at_the_top": {"under a fifth of the way": 10, "on their way": 2, "over four fifths of the way": 12}}, "top": {"r²SCAN+rVV10": {"a_A": 3.294, "c_A": 5.133, "c_over_a": 1.558, "mean_u": 0.5063, "least_and_most_buckling_of_a_column_A": [-0.68, 0.67], "volume_per_cation_site_A3": 24.11, "by_element": {"Al": {"coordination": 3.8, "bond_A": 1.901, "bader_charge_e": 2.49}, "Sc": {"coordination": 3.9, "bond_A": 2.1, "bader_charge_e": 1.89}, "N": {"coordination": 3.7, "bond_A": 1.941, "bader_charge_e": -2.29}, "P": {"coordination": 4.4, "bond_A": 2.354, "bader_charge_e": -2.12}}}, "gap_eV": {"r²SCAN+rVV10": 2.62, "HSE06": 3.35}}}, "changes": {"from": "AlN with Sc on 33.3% of the cation sites, stress-free", "the barrier to uniform reversal by the layered hexagonal structure, in meV per formula unit": {"r²SCAN+rVV10": 70.5, "r²SCAN": 70.6, "PBEsol": 64.2, "LDA": 64.7, "HSE06": 72.1, "methods_agree_on_the_sign": "yes"}, "the barrier on the lowest free path found, in meV per formula unit": {"r²SCAN+rVV10": 2.6, "r²SCAN": 0.5, "HSE06": 0.3, "methods_agree_on_the_sign": "too close to tell"}, "the polarisation that reverses by the layered hexagonal structure, in μC/cm²": {"r²SCAN+rVV10": -1.3, "r²SCAN": -1.8, "PBEsol": -0.4, "LDA": 0.3, "methods_agree_on_the_sign": "too close to tell"}}, "r²SCAN+rVV10_structure_at_the_top_by_the_layered_hexagonal_structure": {"cell_A": [[10.365, 0.0, 0.0], [0.0, 11.969, 0.0], [0.0, 0.0, 8.741]], "fractional_positions": {"Al": "0.9935 0.0096 0.9662; 0.1570 0.2558 0.9627; 0.9983 0.1638 0.2128; 0.9769 0.0037 0.4667; 0.1509 0.2698 0.4729; 0.9966 0.1677 0.7213; 0.1545 0.4230 0.7150; 0.9937 0.6709 0.2234; 0.1380 0.9107 0.2089; 0.9879 0.5037 0.4655; 0.9910 0.6658 0.7071; 0.1333 0.9092 0.7226; 0.3290 0.1919 0.2132; 0.5057 0.4154 0.2165; 0.5062 0.2530 0.4620; 0.3373 0.4958 0.9623; 0.5110 0.7414 0.9647; 0.5330 0.8989 0.2444; 0.5177 0.7371 0.4666; 0.5380 0.8973 0.6851; 0.8337 0.2456 0.9579; 0.6751 0.1611 0.2290; 0.6765 0.9974 0.4617; 0.8362 0.2439 0.4761; 0.6720 0.1606 0.7057; 0.8360 0.4121 0.7114; 0.6709 0.4970 0.9646; 0.8376 0.9208 0.2162; 0.6759 0.4939 0.4694; 0.8325 0.7553 0.4670; 0.6810 0.6616 0.7114; 0.8348 0.9202 0.7154", "Sc": "0.1627 0.4200 0.2186; 0.9929 0.4995 0.9653; 0.1628 0.7490 0.9675; 0.1600 0.7520 0.4684; 0.3351 0.9947 0.9753; 0.5121 0.2512 0.9794; 0.2307 0.0555 0.4718; 0.3330 0.1968 0.7240; 0.5142 0.4178 0.7213; 0.3411 0.6657 0.2178; 0.3382 0.4901 0.4735; 0.3406 0.6698 0.7188; 0.6657 0.9978 0.9714; 0.8314 0.4038 0.2227; 0.8322 0.7553 0.9653; 0.6783 0.6577 0.2227", "N": "0.9930 0.0053 0.2264; 0.1548 0.2459 0.2331; 0.0094 0.1619 0.4856; 0.1457 0.4241 0.4830; 0.9887 0.0068 0.7343; 0.1429 0.2637 0.7312; 0.9974 0.1717 0.9757; 0.1720 0.4170 0.9747; 0.9902 0.5122 0.2336; 0.1542 0.7525 0.2271; 0.9846 0.6624 0.4775; 0.1197 0.9158 0.4858; 0.9925 0.5036 0.7222; 0.1497 0.7488 0.7269; 0.9947 0.6664 0.9827; 0.1464 0.9231 0.9759; 0.5054 0.2512 0.2338; 0.3246 0.2151 0.4786; 0.5202 0.4119 0.4784; 0.5224 0.2459 0.7292; 0.3214 0.1824 0.9826; 0.5051 0.4261 0.9814; 0.3451 0.4895 0.2282; 0.5128 0.7448 0.2315; 0.3485 0.6677 0.4789; 0.5515 0.8881 0.4698; 0.3246 0.4900 0.7302; 0.5253 0.7435 0.7289; 0.3459 0.6592 0.9744; 0.5054 0.8968 0.9900; 0.6773 0.9995 0.2349; 0.8385 0.2318 0.2445; 0.6676 0.1621 0.4732; 0.8354 0.4091 0.4847; 0.6754 0.0000 0.7217; 0.8329 0.2447 0.7168; 0.6830 0.1682 0.9894; 0.8230 0.4027 0.9725; 0.6628 0.4872 0.2327; 0.8433 0.7627 0.2373; 0.6792 0.6554 0.4819; 0.8327 0.9188 0.4807; 0.6871 0.5032 0.7292; 0.8351 0.7555 0.7185; 0.6676 0.6550 0.9750; 0.8432 0.9254 0.9795", "P": "0.3411 0.9965 0.2540; 0.3416 0.9877 0.6955"}}, "run_times": ["one route's r²SCAN+rVV10 relaxations and elastic bands in our DFT code, with starts and steps from PET-MAD (96 atoms): 1,166 s on 8 vCPUs (AMD EPYC 9755).", "a search for paths with PET-MAD, and its r²SCAN+rVV10 saddles in our DFT code, 2 runs (96 atoms): 2,384 to 6,341 s each on 16 vCPUs (AMD EPYC 9755).", "r²SCAN+rVV10 single points in our DFT code, with a search for lower electronic states and Bader charges (96 atoms): 638 s on 8 vCPUs (AMD EPYC 9755).", "the phases, bands and saddle relaxed again in r²SCAN, in our DFT code, with steps from PET-MAD (96 atoms): 434 s on 8 vCPUs (AMD EPYC 9755).", "r²SCAN single points in our DFT code, with a search for lower electronic states (96 atoms): 321 s on 8 vCPUs (AMD EPYC 9755).", "the phases, bands and saddle relaxed again in PBEsol, in our DFT code, with steps from PET-MAD (96 atoms): 379 s on 8 vCPUs (AMD EPYC 9755).", "PBEsol single points in our DFT code, with a search for lower electronic states (96 atoms): 107 s on 8 vCPUs (AMD EPYC 9755).", "the phases, bands and saddle relaxed again in LDA, in our DFT code, with steps from PET-MAD (96 atoms): 560 s on 8 vCPUs (AMD EPYC 9755).", "LDA single points in our DFT code, with a search for lower electronic states (96 atoms): 72 s on 8 vCPUs (AMD EPYC 9755).", "HSE06 single points in our DFT code, with a search for lower electronic states (96 atoms): 50 s on one H100.", "r²SCAN+rVV10 single points in our DFT code, with a search for lower electronic states and Berry phases (96 atoms): 518 s on 8 vCPUs (AMD EPYC 9755).", "r²SCAN single points in our DFT code, with a search for lower electronic states and Berry phases (96 atoms): 418 s on 8 vCPUs (AMD EPYC 9755).", "PBEsol single points in our DFT code, with a search for lower electronic states and Berry phases (96 atoms): 118 s on 8 vCPUs (AMD EPYC 9755).", "LDA single points in our DFT code, with a search for lower electronic states and Berry phases (96 atoms): 104 s on 8 vCPUs (AMD EPYC 9755)."]}